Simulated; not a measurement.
{"formula": "GdWO4Br", "space_group": "P-1", "property": "orbital make-up of the electronic states", "method": {"name": "r²SCAN, with Löwdin's projections of the states", "program": "our DFT code", "known_error": "In our tests on 61 crystals, our DFT code and VASP agreed within 0.05 eV on a centre and 1 point on a share nine times in ten, but another choice of orbitals often changes a share by 10 to 60% of itself, and typically moves a centre by 0.1 eV, or by 0.3 for an early metal's d and 0.7 for a metal's p."}, "notes": ["Our DFT code projects the states on free atoms' orbitals, made orthogonal by Löwdin's method, and our own script averages over energy, so counts and shares are approximate.", "A shell's centre is the mean energy of the middle 80% of its filled states, over all its element's atoms, and its marks are the means around their 10% and 90% points. Its count includes its share of the bonds, so a formally empty shell has one too.", "What a shell has below the lowest energy that is counted, as in the 2s bands of N, O and F, is left out, so its count can be short.", "r²SCAN puts Gd's filled 4f states about 3 eV too high, and its empty ones too low.", "Energies are from the valence-band top, and states are counted down to −12 eV. A shell may have gaps between its marks, so its centre is a mean and needn't be a level. Weight in a distant band can pull a mark far out, and the centre too.", "The shares of the highest filled and the lowest empty state are means over any states that are degenerate with them. Those within 0.3 eV can differ, since a flatter band nearby can outweigh that state.", "The rest of the states lies in shells that aren't named, such as most elements' outer s, or in no orbital, as between the atoms. Most metals' empty p shells aren't projected on, so their neighbours' counts and shares take in part of that weight.", "The d shell of Gd is wide enough to take in part of the neighbours' states, so its weight in the filled states can be too high.", "These states are calculated without spin–orbit coupling, which would split Br 4p, Gd 4f and W 5d.", "The remaining notes are on the crystal's structure and ground state.", "The gap in r²SCAN is typically 20 to 30% too narrow, by our tests.", "r²SCAN can choose the wrong magnetic order, or give one to a crystal that really has none."], "caution": "The crystal's structure or ground state is in some doubt; see the notes after the results.", "values": {"filled_shells": {"Gd 5d": {"electrons_per_atom": 1.1, "centre_eV": -3.83, "lower_mark_eV": -5.8, "upper_mark_eV": -1.4}, "Gd 4f": {"electrons_per_atom": 7.1, "centre_eV": -3.85, "lower_mark_eV": -4.2, "upper_mark_eV": -3.3}, "W 5d": {"electrons_per_atom": 3.1, "centre_eV": -5.26, "lower_mark_eV": -5.9, "upper_mark_eV": -4.2}, "O 2p": {"electrons_per_atom": 4.8, "centre_eV": -3.73, "lower_mark_eV": -5.6, "upper_mark_eV": -2.0}, "Br 4p": {"electrons_per_atom": 5.5, "centre_eV": -1.29, "lower_mark_eV": -2.8, "upper_mark_eV": -0.7}}, "shares_within_0.3_eV_of_the_valence_band_top_percent": {"Br 4p": 92, "Gd 5d": 4, "O 2p": 1, "Gd 4f": 1, "the rest": 2}, "shares_within_0.3_eV_of_the_conduction_band_bottom_percent": {"Gd 4f": 70, "W 5d": 16, "O 2p": 7, "Gd 5d": 5, "the rest": 2}, "shares_of_the_highest_filled_state_percent": {"Br 4p": 92, "Gd 5d": 5, "O 2p": 2, "the rest": 1}, "shares_of_the_lowest_empty_state_percent": {"W 5d": 46, "Gd 5d": 24, "O 2p": 14, "Gd 4f": 12, "Br 4p": 1, "the rest": 3}}, "structure": {"cell": {"a": 6.968, "b": 7.311, "c": 11.032, "alpha": 104.19, "beta": 107.91, "gamma": 93.75}, "sites": [["Gd", "2i", 0.1185, 0.3432, 0.2332], ["Gd", "2i", 0.1573, 0.1157, 0.7318], ["W", "2i", 0.2274, 0.8147, 0.133], ["W", "2i", 0.2694, 0.5904, 0.6261], ["O", "2i", 0.099, 0.013, 0.1803], ["O", "2i", 0.1316, 0.6425, 0.1985], ["O", "2i", 0.1577, 0.7871, 0.7007], ["O", "2i", 0.1606, 0.7323, 0.9592], ["O", "2i", 0.164, 0.5065, 0.4503], ["O", "2i", 0.2231, 0.4081, 0.6981], ["O", "2i", 0.4654, 0.3488, 0.332], ["O", "2i", 0.5054, 0.1241, 0.7944], ["Br", "2i", 0.2395, 0.0004, 0.4799], ["Br", "2i", 0.313, 0.2841, 0.0201]], "relaxed_in": "r²SCAN", "starting_structure": "a calculated one from the Materials Project"}, "ground_state": {"method": "r²SCAN", "program": "our DFT code", "energy_above_hull_meV_per_atom": 0, "magnetic_order": "ferrimagnetic", "kind_of_order_is_decided_in_this_method": false}, "notes_on_the_results": {"notes": ["The remaining notes are on the crystal's structure and ground state.", "The magnetic order is undecided, since the lowest states are too close to rank with confidence. Its opposed Gd moments are equal, as in an antiferromagnet, and it counts as ferrimagnetic only because no symmetry relates their sites."]}, "run_times": {"this_property": ["Our DFT code, r²SCAN single point with density of states (28 atoms, 48 k-points, 432-point k-mesh for the density of states, spin-polarised): 20 min on 16 vCPUs (AMD EPYC)."]}}